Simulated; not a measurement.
{"series": "Permittivity and gap: perovskite CaTiO₃, as a (hkl) film at +2% biaxial strain", "what_changes": "the film's plane", "about": "These values are gathered from the members' own records, and the series may have further members that aren't given here. A pair of members is compared in the methods that have both. The methods disagree on it if two put it in opposite orders, each by more than any stated margin, and it's otherwise too close to tell if one is within that margin. Signs are counted likewise. A percentage is null where the mean size is within the margin. Agreement between methods doesn't show that they're right.", "quantities": [{"quantity": "1000 over the static permittivity normal to the film", "methods_and_checks": ["DFT in VASP at 0 K, in small ordered cells, from structures that the learned potential PET-MAD proposed. Each functional has its own relaxations. A ferroelectric cell's permittivity is that of one frozen domain. So a dopant or strain that makes it more polar can lower it here, and yet raise it at room temperature, by bringing the Curie point nearer. No such permittivity has a check against measurements. Of the checks against measurements that bear on such cells, r²SCAN+rVV10 passed 2 and missed 3, as the members' records say. Undoped CaTiO₃'s permittivity in r²SCAN+rVV10 is about 290 to 590 along its axes, against a measured 170 at room temperature (quoted by Železný and others)."], "members": [{"member": "(001)", "note": "By formal charges, its ions' shifts give a polarisation in µC/cm² of 19.1 in r²SCAN+rVV10, 20.4 in PBEsol and 15.6 in the LDA. Its own record lists a doubt.", "r²SCAN+rVV10": 12.7, "PBEsol": 12.1, "LDA": 13.7}, {"member": "(110)", "note": "By formal charges, its ions' shifts give a polarisation in µC/cm² of 14.3 in r²SCAN+rVV10, 15.5 in PBEsol and 11.6 in the LDA. Its own record lists a doubt.", "r²SCAN+rVV10": 4.6, "PBEsol": 4.4, "LDA": 6.5}, {"member": "(111)", "note": "By formal charges, its ions' shifts give a polarisation in µC/cm² of 13.5 in r²SCAN+rVV10, 14.9 in PBEsol and 7.5 in the LDA. Its own record lists a doubt.", "r²SCAN+rVV10": 4.9, "PBEsol": 4.9, "LDA": 4.3}], "agreement": {"margin": 0.4, "all methods": {"on_each_member's_sign": {"agree": 3, "disagree": 0}, "on_each_pair's_order": {"agree": 2, "disagree": 1}}, "PBEsol against r²SCAN+rVV10": {"on_each_member's_sign": {"agree": 3, "disagree": 0}, "on_each_pair's_order": {"agree": 2, "disagree": 0, "too_close_to_tell": 1}, "mean_difference": -0.267, "mean_absolute_difference_as_percent_of_the_mean_size": 3.6, "mean_absolute_difference_in_changes_between_members_as_percent_of_their_mean_size": 7.4}, "LDA against r²SCAN+rVV10": {"on_each_member's_sign": {"agree": 3, "disagree": 0}, "on_each_pair's_order": {"agree": 2, "disagree": 0, "too_close_to_tell": 1}, "mean_difference": 0.767, "mean_absolute_difference_as_percent_of_the_mean_size": 15.8, "mean_absolute_difference_in_changes_between_members_as_percent_of_their_mean_size": 30.9}}}, {"quantity": "1000 over the mean static permittivity", "methods_and_checks": ["DFT in VASP at 0 K, in small ordered cells, from structures that the learned potential PET-MAD proposed. Each functional has its own relaxations. A ferroelectric cell's permittivity is that of one frozen domain. So a dopant or strain that makes it more polar can lower it here, and yet raise it at room temperature, by bringing the Curie point nearer. No such permittivity has a check against measurements. Of the checks against measurements that bear on such cells, r²SCAN+rVV10 passed 2 and missed 3, as the members' records say. Undoped CaTiO₃'s permittivity in r²SCAN+rVV10 is about 290 to 590 along its axes, against a measured 170 at room temperature (quoted by Železný and others)."], "members": [{"member": "(001)", "note": "By formal charges, its ions' shifts give a polarisation in µC/cm² of 19.1 in r²SCAN+rVV10, 20.4 in PBEsol and 15.6 in the LDA. Its own record lists a doubt.", "r²SCAN+rVV10": 13.9, "PBEsol": 14.6, "LDA": 11.8}, {"member": "(110)", "note": "By formal charges, its ions' shifts give a polarisation in µC/cm² of 14.3 in r²SCAN+rVV10, 15.5 in PBEsol and 11.6 in the LDA. Its own record lists a doubt.", "r²SCAN+rVV10": 5.6, "PBEsol": 5.8, "LDA": 7.3}, {"member": "(111)", "note": "By formal charges, its ions' shifts give a polarisation in µC/cm² of 13.5 in r²SCAN+rVV10, 14.9 in PBEsol and 7.5 in the LDA. Its own record lists a doubt.", "r²SCAN+rVV10": 4.9, "PBEsol": 5.2, "LDA": 4.1}], "agreement": {"margin": 0.4, "all methods": {"on_each_member's_sign": {"agree": 3, "disagree": 0}, "on_each_pair's_order": {"agree": 3, "disagree": 0}}, "PBEsol against r²SCAN+rVV10": {"on_each_member's_sign": {"agree": 3, "disagree": 0}, "on_each_pair's_order": {"agree": 3, "disagree": 0}, "mean_difference": 0.4, "mean_absolute_difference_as_percent_of_the_mean_size": 4.9, "mean_absolute_difference_in_changes_between_members_as_percent_of_their_mean_size": 5.6}, "LDA against r²SCAN+rVV10": {"on_each_member's_sign": {"agree": 3, "disagree": 0}, "on_each_pair's_order": {"agree": 3, "disagree": 0}, "mean_difference": -0.4, "mean_absolute_difference_as_percent_of_the_mean_size": 18.9, "mean_absolute_difference_in_changes_between_members_as_percent_of_their_mean_size": 42.2}}}, {"quantity": "the permittivity between fields of ±1 MV/cm normal to the film", "methods_and_checks": ["DFT in VASP at 0 K, in small ordered cells, from structures that the learned potential PET-MAD proposed. Each functional has its own relaxations. Of the checks against measurements that bear on such cells, r²SCAN+rVV10 passed none and missed 1, as the members' records say."], "members": [{"member": "(001)", "note": "Its own record lists a doubt.", "r²SCAN+rVV10": 76.7, "PBEsol": 79.5, "LDA": 71.4}, {"member": "(110)", "note": "Its own record lists a doubt.", "r²SCAN+rVV10": 177.0, "PBEsol": 186.0, "LDA": 138.0}, {"member": "(111)", "note": "The field switches it in r²SCAN+rVV10 and PBEsol. Its own record lists a doubt.", "r²SCAN+rVV10": 280.0, "PBEsol": 304.0, "LDA": 214.0}], "agreement": {"margin": 6.4, "all methods": {"on_each_member's_sign": {"agree": 3, "disagree": 0}, "on_each_pair's_order": {"agree": 3, "disagree": 0}}, "PBEsol against r²SCAN+rVV10": {"on_each_member's_sign": {"agree": 3, "disagree": 0}, "on_each_pair's_order": {"agree": 3, "disagree": 0}, "mean_difference": 11.9, "mean_absolute_difference_as_percent_of_the_mean_size": 6.7, "mean_absolute_difference_in_changes_between_members_as_percent_of_their_mean_size": 10.4}, "LDA against r²SCAN+rVV10": {"on_each_member's_sign": {"agree": 3, "disagree": 0}, "on_each_pair's_order": {"agree": 3, "disagree": 0}, "mean_difference": -36.8, "mean_absolute_difference_as_percent_of_the_mean_size": 20.7, "mean_absolute_difference_in_changes_between_members_as_percent_of_their_mean_size": 29.9}}}, {"quantity": "the gap, in eV", "methods_and_checks": ["DFT in VASP at 0 K, in small ordered cells, from structures that the learned potential PET-MAD proposed. Each functional has its own relaxations, but for the hybrids and any G₀W₀, which are on the r²SCAN+rVV10 structures. Of the checks against measurements that bear on such cells, HSE06 passed 1 and missed none, as the members' records say."], "members": [{"member": "(001)", "note": "Its own record lists a doubt.", "r²SCAN+rVV10": 3.07, "PBEsol": 2.72, "LDA": 2.59, "HSE06": 4.23, "dielectric-dependent hybrid": 4.23}, {"member": "(110)", "note": "Its own record lists a doubt.", "r²SCAN+rVV10": 2.98, "PBEsol": 2.61, "LDA": 2.55, "HSE06": 4.16, "dielectric-dependent hybrid": 4.1}, {"member": "(111)", "note": "Its own record lists a doubt.", "r²SCAN+rVV10": 2.93, "PBEsol": 2.56, "LDA": 2.39, "HSE06": 4.1, "dielectric-dependent hybrid": 4.04}], "agreement": {"margin": 0.02, "all methods": {"on_each_member's_sign": {"agree": 3, "disagree": 0}, "on_each_pair's_order": {"agree": 3, "disagree": 0}}, "PBEsol against r²SCAN+rVV10": {"on_each_member's_sign": {"agree": 3, "disagree": 0}, "on_each_pair's_order": {"agree": 3, "disagree": 0}, "mean_difference": -0.363, "mean_absolute_difference_as_percent_of_the_mean_size": 12.1, "mean_absolute_difference_in_changes_between_members_as_percent_of_their_mean_size": 14.3}, "LDA against r²SCAN+rVV10": {"on_each_member's_sign": {"agree": 3, "disagree": 0}, "on_each_pair's_order": {"agree": 3, "disagree": 0}, "mean_difference": -0.483, "mean_absolute_difference_as_percent_of_the_mean_size": 16.1, "mean_absolute_difference_in_changes_between_members_as_percent_of_their_mean_size": 78.6}, "HSE06 against r²SCAN+rVV10": {"on_each_member's_sign": {"agree": 3, "disagree": 0}, "on_each_pair's_order": {"agree": 3, "disagree": 0}, "mean_difference": 1.17, "mean_absolute_difference_as_percent_of_the_mean_size": 39.1, "mean_absolute_difference_in_changes_between_members_as_percent_of_their_mean_size": 14.3}, "dielectric-dependent hybrid against r²SCAN+rVV10": {"on_each_member's_sign": {"agree": 3, "disagree": 0}, "on_each_pair's_order": {"agree": 3, "disagree": 0}, "mean_difference": 1.13, "mean_absolute_difference_as_percent_of_the_mean_size": 37.8, "mean_absolute_difference_in_changes_between_members_as_percent_of_their_mean_size": 35.7}}}]}